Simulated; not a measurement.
{"formula": "NiRhAsO6", "space_group": "P-31c", "property": "a calculation that gave no result", "of": {"calculation": "magnetocrystalline anisotropy", "settings": {"functional": "r2SCAN", "self-consistent": false}}, "method": {"name": "magnetocrystalline anisotropy, for the crystal as relaxed in r²SCAN+U (U = 2.4 eV on Ni)", "program": "dft"}, "notes": ["The remaining notes are on the crystal's structure and ground state.", "r²SCAN+U can choose the wrong magnetic order, or give one to a crystal that really has none."], "caution": "The crystal's structure or ground state is in some doubt; see the notes after the results.", "structure": {"cell": {"a": 4.929, "c": 8.638}, "sites": [["Ni", "2b", 0, 0, 0], ["Rh", "2c", "1/3", "2/3", 0.25], ["As", "2d", "2/3", "1/3", 0.25], ["O", "12i", 0.0174, 0.3616, 0.6329]], "relaxed_in": "r²SCAN+U (U = 2.4 eV on Ni)", "starting_structure": "a calculated one from the Alexandria database"}, "ground_state": {"method": "r²SCAN+U", "program": "dft", "energy_above_hull_meV_per_atom": 86, "magnetic_order": "ferrimagnetic"}, "notes_on_the_results": {"notes": ["The anisotropy is not settled, since the spins' response to spin–orbit coupling comes out unstable. An unstable response may be the method's fault, or the calculated collinear order may be no minimum.", "The remaining notes are on the crystal's structure and ground state.", "The Ni and Rh ions lie on a symmetry axis and, by a rough count from the net moment, may have their d level partly filled, and no run started from a Jahn–Teller distortion that alternates from ion to ion. So r²SCAN+U could have missed a gap that needs such a distortion, or an order of the orbitals or charges.", "The crystal comes out as a metal with its U, which suits insulators: a U favours moments, and an order of charges or orbitals that would open a gap can be missed.", "The ground state leaves out spin–orbit coupling, which is strong on Rh, and can change or remove the moments, and with them the order and any gap."]}, "run_times": {"this_calculation": ["r²SCAN single point with force-theorem magnetic anisotropy, stopped by an error, 3 runs (18 atoms, 320 k-points, spin-polarised): 43 to 75 s each on 16 vCPUs (AMD EPYC), summing to 2.8 min."]}}